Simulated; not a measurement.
{"title": "First ligand exchange, on α-cristobalite SiO₂(101) with 4.9 single silanols per nm²: HfCp(NMe₂)₃ binds at O–H and loses Cp as CpH", "sort": "first ligand exchange", "process": "Steps of this sort occur in a precursor's half-cycle of atomic layer deposition. These molecules and this surface are one of many combinations that were calculated for comparison, and need not be a working process.", "equation": "O–H* + HfCp(NMe₂)₃ → O–Hf(NMe₂)₃* + CpH", "notation": "A star marks what is bound to the surface. Cp is cyclopentadienyl and NMe₂ is dimethylamido.", "surface": "α-cristobalite SiO₂(101) with 4.9 single silanols per nm²", "molecules": ["HfCp(NMe₂)₃, (cyclopentadienyl)tris(dimethylamido)hafnium", "CpH, cyclopentadiene"], "series": [{"series": "on several surfaces: HfCp(NMe₂)₃ binds at X–H and loses Cp as CpH", "what_changes": "the surface", "here": "α-cristobalite SiO₂(101) with 4.9 single silanols per nm²"}, {"series": "on α-cristobalite SiO₂(101) with 4.9 single silanols per nm²: M(C₅H₅)(NMe₂)₃ binds at O–H and loses Cp as CpH", "what_changes": "the central atom M", "here": "Hf"}, {"series": "on α-cristobalite SiO₂(101) with 4.9 single silanols per nm²: HfCp(NMe₂)₃ binds at O–H and loses L as HL", "what_changes": "which ligand L reacts", "here": "Cp"}], "method": {"slab": "The slab was cut from the bulk crystal, with two sheets of tetrahedra. Its lowest layers are held at the bulk's places, and their cut bonds are capped with H. Its top was annealed with the learned potential PET-MAD-S 1.6, and r²SCAN+rVV10 then chose among several forms. The cell has r²SCAN+rVV10's own lattice constants. For this record DFT relaxed all but the 40 held atoms of the slab's 112 (Si₃₂H₁₆O₆₄), in a periodic cell of 12.86 by 12.86 Å at 99° (1.63 nm²) that is 27.5 Å high.", "dft": "Plane-wave PAW DFT in our DFT code, with a cutoff of 540 eV (around which the plane waves fade out), the Γ point alone, Gaussian smearing of 0.01 eV and a dipole correction. Each gas is one molecule in a box, at the same cutoff. Structures were converged on r²SCAN+rVV10's own forces, to 0.03 eV/Å unless a doubt says otherwise, by our optimiser, in which a learned potential only chooses the next point. Each energy is then a single point with a search for lower electronic states, magnetic ones included. The values in HSE06-D3(BJ), rev-vdW-DF2, RPBE and ωB97M-V are such single points on r²SCAN+rVV10's structures, and not those methods' own minima or saddles. RPBE has no dispersion term, so can put a state that dispersion binds, as it does a large adsorbed molecule, far too high.", "search": "Paths were searched with the potential PET-MAD (PET-MAD-S 1.6, learned from r²SCAN without spin), with D3(BJ) added. From 16 choices of reacting atoms it relaxed 224 poses with the bonds half made, tried to climb from 32 of them to saddles, and drove the bonds from 20 other starts, and found 45 paths, repeats included. The choices were of these sorts: at an OH bonded to one Si, with that group's own hydrogen; at an OH bonded to one Si, with the proton of a neighbour, an OH bonded to one Si; at an OH bonded to one Si, with that group's own hydrogen, from a start that also touches an OH bonded to one Si. A second learned potential made 180 further searches for saddles and relaxed 200 poses of the adsorbed gas. 9 of the lowest paths were then tried in DFT. The record gives one that runs downhill from the gas if there is one, and otherwise the lowest, preferring those without side reactions. Each saddle has a negative curvature in DFT, and was followed down on both sides. A lower path, or another reaction altogether, may exist. Any barrier between the gas and the path's start wasn't searched for in DFT.", "zero_point_terms": "They are harmonic, from the vibrations of 17 atoms at and around the reacting bonds, with all the others held. Each is for r²SCAN+rVV10's own states, and needn't suit a method whose value is between others. None is given for a value whose free molecule isn't wholly among those atoms.", "warnings": "The optimiser's points go through the program's interface for dynamics, which can warn of a trajectory's energy whenever the search jumps to an unrelated structure. A real change of electronic state at a given structure shows against its single point, and is then listed as a doubt."}, "known_errors": ["This sort of step missed our check against measurements. Against 4 measured apparent activation energies, of silanes with silica's OH and of water with Al–CH₃, with zero-point terms added, r²SCAN+rVV10 was off by 0.27 eV on average (31% of their mean size), and too low in 2. On the same structures the error was 0.26 eV (30%) in HSE06-D3(BJ), 0.28 eV (33%) in rev-vdW-DF2, 0.48 eV (56%) in RPBE. Of 5 differences over 0.3 eV between those cases, r²SCAN+rVV10 had the right sign in 3, and was off by 0.45 eV (55%) on average. One reference was measured in supercritical CO₂, and one is our slope through two measured rates. No barrier of a metal precursor, or on a nitride, was checked. As a rough test of energies, one molecule's ligand exchanges in r²SCAN+rVV10 released this share of a whole cycle's measured heat, which includes the film's condensation: 72% for Al₂O₃.", "In 97 random steps of this kind, searched with one potential, a second search with twice the tries found a path more than 0.1 eV lower, or one with no barrier, in 16, where barriers averaged 0.9 eV. Three slower ones hadn't ended, and neither search can find a mechanism that wasn't among its routes.", "On our structures, mostly of non-metals, VASP's single points repeated 133 of r²SCAN+rVV10's barriers to 0.008 eV on average (1% of their mean size), and 159 reaction energies to 0.012 eV (1%). A finer k-mesh moved such values by under 0.01 eV on average (under 1%), and by 0.17 eV at most.", "Energies are electronic ones, extrapolated to no smearing, with no zero-point, thermal or entropy terms and no spin–orbit coupling. They hold for this slab and coverage, and the slab's size wasn't varied for this case."], "doubts": ["Some of these results are doubtful; see the notes after them."], "reacting_bonds": {"site_and_mechanism": "at an OH bonded to one Si, with that group's own hydrogen", "bonds_to_form": ["H109–C115", "Hf113–O105"], "bonds_to_break": ["O105–H109"], "bonds_free_to_break_or_stay": ["Hf113–C114", "Hf113–C115", "Hf113–C116", "Hf113–C117", "Hf113–C118"]}, "outcome": "One saddle was found on the path.", "values": [{"quantity": "barrier", "definition": "The energy of the saddle less that of the adsorbed complex. The path itself starts 0.63 eV above the latter, and no barrier between those two was calculated.", "eV": {"r²SCAN+rVV10": 0.87, "HSE06-D3(BJ)": 0.95, "rev-vdW-DF2": 0.81, "RPBE": 1.16, "ωB97M-V": 1.08}, "agreement": "The slab's 4 methods with dispersion span 0.27 eV, or 31% of r²SCAN+rVV10's value.", "zero_point_term_to_add_eV": {"r²SCAN+rVV10": -0.18}}, {"quantity": "saddle's energy from the gas", "definition": "The energy of the saddle less that of the reactants apart. It's negative where the saddle lies below the gas's level.", "eV": {"r²SCAN+rVV10": -0.22, "HSE06-D3(BJ)": -0.18, "rev-vdW-DF2": -0.13, "RPBE": 1.55, "ωB97M-V": -0.02}, "agreement": "The slab's 4 methods with dispersion agree on the sign, and span 0.20 eV, or 91% of r²SCAN+rVV10's value. RPBE, without dispersion, has the opposite sign to r²SCAN+rVV10."}, {"quantity": "reverse barrier, with further reactions", "definition": "The energy of the saddle less that of the path's end. It isn't that of the equation as written, since other bonds have changed too (in the path's end, H102–N125 formed).", "eV": {"r²SCAN+rVV10": 1.23, "HSE06-D3(BJ)": 1.34, "rev-vdW-DF2": 1.29, "RPBE": 1.54, "ωB97M-V": 1.41}, "agreement": "The slab's 4 methods with dispersion span 0.18 eV, or 15% of r²SCAN+rVV10's value.", "zero_point_term_to_add_eV": {"r²SCAN+rVV10": -0.18}}, {"quantity": "largest rise", "definition": "Each method's own largest rise from one state to a later one, between the reactants and the products, among the states that it calculated. In r²SCAN+rVV10 it's from the adsorbed complex to the saddle.", "eV": {"r²SCAN+rVV10": 0.87, "HSE06-D3(BJ)": 0.95, "rev-vdW-DF2": 0.81, "RPBE": 1.55, "ωB97M-V": 1.08}, "agreement": "The slab's 4 methods with dispersion span 0.27 eV, or 31% of r²SCAN+rVV10's value.", "zero_point_term_to_add_eV": {"r²SCAN+rVV10": -0.18}}, {"quantity": "adsorption energy", "definition": "The energy of the adsorbed complex less that of the reactants apart. It's negative where the gas binds, before it reacts. Only places near the reacting sites were searched.", "eV": {"r²SCAN+rVV10": -1.09, "HSE06-D3(BJ)": -1.13, "rev-vdW-DF2": -0.94, "RPBE": 0.39, "ωB97M-V": -1.1}, "agreement": "The slab's 4 methods with dispersion agree on the sign, and span 0.19 eV, or 17% of r²SCAN+rVV10's value. RPBE, without dispersion, has the opposite sign to r²SCAN+rVV10."}, {"quantity": "reaction energy, with further reactions", "definition": "The energy of the products apart less that of the reactants apart. It's negative where the step releases energy. The surface after was relaxed from this path's end, and may not be in its lowest form. It isn't that of the equation as written, since other bonds have changed too (in the surface after the step, O98–Hf113 and H102–N125 formed, and Hf113–N125 parted).", "eV": {"r²SCAN+rVV10": -2.06, "HSE06-D3(BJ)": -2.11, "rev-vdW-DF2": -1.93, "RPBE": -1.12, "ωB97M-V": -2.13}, "agreement": "The slab's 4 methods with dispersion agree on the sign, and span 0.20 eV, or 10% of r²SCAN+rVV10's value. RPBE, without dispersion, has the same sign as r²SCAN+rVV10."}, {"quantity": "reaction energy to the lowest product found", "definition": "The same equation's energy, to the lowest product of a separate search over sites and conformers, which a learned potential proposed and DFT relaxed. No path to that product was calculated. This case's series take this value. Its route or site, before it relaxed: at an OH bonded to one Si, with the proton of a neighbour, an OH bonded to one Si. In it O98 is bonded to Si74 and Hf113; H102 is bonded to O105; O105 is bonded to H102, Si81 and Hf113; Hf113 is bonded to O98, N143, N134, N125 and O105.", "eV": {"r²SCAN+rVV10": -0.98, "HSE06-D3(BJ)": -1.06, "rev-vdW-DF2": -0.94, "RPBE": -0.33, "ωB97M-V": -0.99}, "agreement": "The slab's 4 methods with dispersion agree on the sign, and span 0.12 eV, or 12% of r²SCAN+rVV10's value. RPBE, without dispersion, has the same sign as r²SCAN+rVV10."}, {"quantity": "reaction energy before anything leaves, with further reactions", "definition": "The energy of the path's end less that of the reactants apart. It isn't that of the equation as written, since other bonds have changed too (in the path's end, H102–N125 formed).", "eV": {"r²SCAN+rVV10": -1.45, "HSE06-D3(BJ)": -1.52, "rev-vdW-DF2": -1.42, "RPBE": 0.01, "ωB97M-V": -1.43}, "agreement": "The slab's 4 methods with dispersion agree on the sign, and span 0.10 eV, or 7% of r²SCAN+rVV10's value."}, {"quantity": "desorption energy of what leaves, with further reactions", "definition": "The energy of the products apart less that of the path's end. It includes the surface's relaxation afterwards, and no barrier to it was searched for. It isn't that of the equation as written, since other bonds have changed too (in the surface after the step, O98–Hf113 and H102–N125 formed, and Hf113–N125 parted; in the path's end, H102–N125 formed).", "eV": {"r²SCAN+rVV10": -0.61, "HSE06-D3(BJ)": -0.58, "rev-vdW-DF2": -0.51, "RPBE": -1.12, "ωB97M-V": -0.7}, "agreement": "The slab's 4 methods with dispersion agree on the sign, and span 0.19 eV, or 31% of r²SCAN+rVV10's value. RPBE, without dispersion, has the same sign as r²SCAN+rVV10.", "zero_point_term_to_add_eV": {"r²SCAN+rVV10": -0.01}}], "rate_constants": {"about": "log₁₀ of rates in s⁻¹ over one saddle at one site, by harmonic transition-state theory. Each takes its method's energies, and r²SCAN+rVV10's quantum vibrations of the atoms that the zero-point terms cover, with those under 50 cm⁻¹ raised to that. The spread is that of the methods with dispersion. It isn't the whole error, since tunnelling, other paths, anharmonic motion and the other atoms' entropy are left out. None is given where a barrier is too low for the theory, or from a molecule that the method binds by under 3kT. They haven't been checked against measurements, and aren't rates of growth or etching.", "tables": [{"of": "From the adsorbed complex over the saddle. The molecule can desorb instead, so this doesn't rank gases by how readily they react.", "rates": [{"celsius": 100, "log10_per_second": {"r²SCAN+rVV10": 3.2, "HSE06-D3(BJ)": 2.1, "rev-vdW-DF2": 4.0, "RPBE": null, "ωB97M-V": 0.4}, "spread_in_decades": 3.6}, {"celsius": 200, "log10_per_second": {"r²SCAN+rVV10": 5.2, "HSE06-D3(BJ)": 4.3, "rev-vdW-DF2": 5.8, "RPBE": null, "ωB97M-V": 2.9}, "spread_in_decades": 2.9}, {"celsius": 300, "log10_per_second": {"r²SCAN+rVV10": 6.4, "HSE06-D3(BJ)": 5.7, "rev-vdW-DF2": 6.9, "RPBE": null, "ωB97M-V": 4.6}, "spread_in_decades": 2.3}, {"celsius": 400, "log10_per_second": {"r²SCAN+rVV10": 7.3, "HSE06-D3(BJ)": 6.7, "rev-vdW-DF2": 7.8, "RPBE": null, "ωB97M-V": 5.8}, "spread_in_decades": 2.0}]}]}, "states": {"about": "All of these are r²SCAN+rVV10's, unless a key names another method. An atom's number is its place in the cell, and a bonded neighbour is any atom within about 1.3 times the sum of the covalent radii, which at a saddle can be a mere contact. Energies count from the surface before the step, with any arriving gas far away. An imaginary wavenumber is from DFT's curvature along a direction that the optimiser's model gave, so its size is a lower limit. Stiff vibrations are the harmonic ones above 1300 cm⁻¹, of the atoms around the reacting bonds alone. A slab's gap and edges are those of the whole thin slab at its k-points, surface states and underside included, so they aren't the material's own. Where a molecule has no bound empty level, its LUMO is a state of its box. The dipole is the whole cell's, and is positive where its positive end is on top.", "in_order": [{"state": "the surface before the step", "is": "a minimum", "lengths_Å": {"O105–H109": 0.96}, "stiff_vibrations_per_cm": [3732, 3801], "bonded_neighbours_Å": {"O105": "H109 0.96, Si81 1.63", "H109": "O105 0.96"}, "bader_charges_e": {"O105": -1.45, "H109": 0.62}, "gap_eV": {"r²SCAN+rVV10": 6.72, "HSE06-D3(BJ)": 7.77}, "band_edges_from_the_vacuum_eV": {"r²SCAN+rVV10": {"highest_filled": -8.31, "lowest_empty": -1.59}, "HSE06-D3(BJ)": {"highest_filled": -9.17, "lowest_empty": -1.4}}, "dipole_e_Å": -0.08}, {"state": "the arriving gas", "is": "a molecule of HfC₁₁H₂₃N₃", "lengths_Å": {"Hf113–C114": 2.55, "Hf113–C115": 2.56, "Hf113–C116": 2.53, "Hf113–C117": 2.51, "Hf113–C118": 2.54}, "bonded_neighbours_Å": {"Hf113": "N143 2.04, N125 2.04, N134 2.05, C117 2.51, C116 2.53, C118 2.54, C114 2.55, C115 2.56", "C114": "H119 1.08, C118 1.41, C115 1.42, Hf113 2.55", "C115": "H120 1.08, C116 1.41, C114 1.42, Hf113 2.56", "C116": "H121 1.08, C115 1.41, C117 1.42, Hf113 2.53", "C117": "H122 1.08, C118 1.41, C116 1.42, Hf113 2.51", "C118": "H123 1.08, C114 1.41, C117 1.41, Hf113 2.54"}, "bader_charges_e": {"Hf113": 2.35, "C114": -0.16, "C115": -0.15, "C116": -0.15, "C117": -0.17, "C118": -0.14}, "homo_lumo_gap_eV": {"r²SCAN+rVV10": 3.76, "HSE06-D3(BJ)": 4.56}}, {"state": "the adsorbed complex", "is": "a minimum off the path, the lowest that was found with the gas whole, which may lie at another site", "energy_eV": -1.09, "lengths_Å": {"Hf113–C114": 2.53, "Hf113–C115": 2.48, "Hf113–C116": 2.5, "Hf113–C117": 2.54, "Hf113–C118": 2.57, "N125–H103": 1.63, "C126–H103": 2.33}, "bonded_neighbours_Å": {"H103": "O99 1.04", "Hf113": "N134 2.02, N143 2.02, N125 2.13, C115 2.48, C116 2.50, C114 2.53, C117 2.54, C118 2.57, C144 2.86", "C114": "H119 1.08, C118 1.41, C115 1.42, Hf113 2.53", "C115": "H120 1.08, C114 1.42, C116 1.42, Hf113 2.48", "C116": "H121 1.08, C117 1.42, C115 1.42, Hf113 2.50", "C117": "H122 1.08, C116 1.42, C118 1.42, Hf113 2.54", "C118": "H123 1.08, C114 1.41, C117 1.42, Hf113 2.57", "N125": "C126 1.46, C124 1.47, Hf113 2.13", "C126": "H130 1.09, H132 1.10, H131 1.10, N125 1.46"}, "bader_charges_e": {"H103": 0.62, "Hf113": 2.35, "C114": -0.14, "C115": -0.2, "C116": -0.2, "C117": -0.17, "C118": -0.14, "N125": -1.25, "C126": 0.36, "sum over the atoms from the gas": 0.12}, "gap_eV": {"r²SCAN+rVV10": 4.08, "HSE06-D3(BJ)": 4.86}, "dipole_e_Å": 0.61}, {"state": "the path's start", "is": "a minimum", "energy_eV": -0.46, "lengths_Å": {"H109–C115": 1.99, "Hf113–O105": 2.35, "O105–H109": 1.01, "Hf113–C114": 3.35, "Hf113–C115": 3.78, "Hf113–C116": 3.37, "Hf113–C117": 2.55, "Hf113–C118": 2.5}}, {"state": "the saddle", "is": "a saddle", "energy_eV": -0.22, "lengths_Å": {"H109–C115": 1.38, "Hf113–O105": 2.22, "O105–H109": 1.28, "Hf113–C114": 3.3, "Hf113–C115": 3.58, "Hf113–C116": 3.28, "Hf113–C117": 2.63, "Hf113–C118": 2.64}, "angles_deg": {"O105–H109–C115": 169, "Hf113–C115–H109": 43, "H109–O105–Hf113": 100, "C114–Hf113–O105": 61, "C115–Hf113–O105": 47, "C116–Hf113–O105": 62, "C117–Hf113–O105": 85, "C118–Hf113–O105": 84}, "imaginary_wavenumber_per_cm": 975, "bonded_neighbours_Å": {"O105": "Si81 1.63, Hf113 2.22", "H109": "C115 1.38", "Hf113": "N134 2.01, N143 2.06, N125 2.10, O105 2.22, C117 2.63, C118 2.64", "C114": "H119 1.08, C118 1.39, C115 1.43", "C115": "H120 1.08, H109 1.38, C114 1.43, C116 1.43", "C116": "H121 1.08, C117 1.39, C115 1.43", "C117": "H122 1.08, C116 1.39, C118 1.45, Hf113 2.63", "C118": "H123 1.08, C114 1.39, C117 1.45, Hf113 2.64"}, "bader_charges_e": {"O105": -1.5, "H109": 0.44, "Hf113": 2.45, "C114": -0.05, "C115": -0.19, "C116": -0.05, "C117": -0.19, "C118": -0.2}, "gap_eV": {"r²SCAN+rVV10": 3.79, "HSE06-D3(BJ)": 4.6}, "dipole_e_Å": 0.3}, {"state": "the path's end", "is": "a minimum", "energy_eV": -1.45, "lengths_Å": {"H109–C115": 1.1, "Hf113–O105": 1.95, "O105–H109": 2.84, "Hf113–C114": 4.21, "Hf113–C115": 3.74, "Hf113–C116": 2.86, "Hf113–C117": 2.97, "Hf113–C118": 3.84}, "bonded_neighbours_Å": {"O105": "Si81 1.61, Hf113 1.95", "H109": "C115 1.10", "Hf113": "O105 1.95, N134 2.01, N143 2.02, N125 2.22, C116 2.86", "C114": "H119 1.08, C118 1.35, C115 1.49", "C115": "H109 1.10, H120 1.10, C114 1.49, C116 1.50", "C116": "H121 1.08, C117 1.36, C115 1.50, Hf113 2.86", "C117": "H122 1.08, C116 1.36, C118 1.46", "C118": "H123 1.08, C114 1.35, C117 1.46"}, "bader_charges_e": {"O105": -1.5, "H109": 0.07, "Hf113": 2.47, "C114": -0.03, "C115": 0.0, "C116": -0.13, "C117": -0.09, "C118": -0.03}, "gap_eV": {"r²SCAN+rVV10": 3.31, "HSE06-D3(BJ)": 4.26}, "dipole_e_Å": 1.17, "other_bonds_since_the_reactants": "H102–N125 formed, and O98–H102 parted"}, {"state": "the surface after the step", "is": "a minimum", "lengths_Å": {"Hf113–O105": 2.01}, "stiff_vibrations_per_cm": [1381, 3451], "bonded_neighbours_Å": {"O105": "Si81 1.60, Hf113 2.01", "Hf113": "O98 2.00, O105 2.01, N143 2.01, N134 2.10, N125 2.52, C144 2.87"}, "bader_charges_e": {"O105": -1.52, "Hf113": 2.58}, "gap_eV": {"r²SCAN+rVV10": 4.28, "HSE06-D3(BJ)": 5.01}, "band_edges_from_the_vacuum_eV": {"r²SCAN+rVV10": {"highest_filled": -5.1, "lowest_empty": -0.82}, "HSE06-D3(BJ)": {"highest_filled": -5.74, "lowest_empty": -0.73}}, "dipole_e_Å": 0.71, "other_bonds_since_the_reactants": "O98–Hf113 and H102–N125 formed, and O98–H102 and Hf113–N125 parted"}, {"state": "the leaving gas", "is": "a molecule of C₅H₆", "lengths_Å": {"H109–C115": 1.1}, "bonded_neighbours_Å": {"H109": "C115 1.10", "C114": "H119 1.08, C118 1.35, C115 1.50", "C115": "H120 1.10, H109 1.10, C116 1.50, C114 1.50", "C116": "H121 1.08, C117 1.35, C115 1.50", "C117": "H122 1.08, C116 1.35, C118 1.46", "C118": "H123 1.08, C114 1.35, C117 1.46"}, "bader_charges_e": {"H109": 0.03, "C114": -0.05, "C115": 0.02, "C116": -0.05, "C117": -0.04, "C118": -0.04}, "homo_lumo_gap_eV": {"r²SCAN+rVV10": 4.15, "HSE06-D3(BJ)": 5.0}}]}, "structures": {"about": "Positions in Å of the reacting groups and the atoms that hold them, with the vacuum along +z. The slab is periodic in its plane, so two bonded atoms may be printed a cell apart. The minima and saddles are r²SCAN+rVV10's.", "the path's start": "Si81 5.02 12.34 12.78; H102 1.88 11.29 14.60; O105 4.89 11.75 14.32; H109 5.77 11.36 14.62; Hf113 4.04 12.18 16.48; C114 6.89 10.48 16.03; C115 7.60 11.51 15.39; C116 7.34 12.72 16.07; C117 6.48 12.45 17.14; C118 6.17 11.04 17.12; H119 6.92 9.43 15.78; H120 8.23 11.41 14.52; H121 7.73 13.69 15.80; H122 6.21 13.14 17.93; H123 5.74 10.48 17.93; C124 2.72 9.50 15.75; N125 2.41 10.91 15.97; C126 1.12 11.05 16.66; H127 2.76 8.93 16.69; H128 1.95 9.02 15.12; H129 3.67 9.38 15.23; H130 0.89 12.11 16.81; H131 0.31 10.62 16.06; H132 1.12 10.56 17.64; C133 2.57 14.87 16.79; N134 3.65 14.13 16.16; C135 4.54 15.02 15.44; H136 1.95 15.38 16.04; H137 1.92 14.20 17.37; H138 2.97 15.63 17.48; H139 4.97 15.78 16.11; H140 5.37 14.47 14.99; H141 4.01 15.54 14.64; C142 3.86 13.27 19.39; N143 3.62 12.19 18.46; C144 3.35 10.96 19.19; H145 4.70 13.04 20.07; H146 4.11 14.19 18.86; H147 2.98 13.47 20.02; H148 3.20 10.12 18.51; H149 2.44 11.05 19.81; H150 4.18 10.70 19.86", "the saddle": "Si81 5.02 12.33 12.84; H102 1.87 11.24 14.56; O105 4.97 11.78 14.37; H109 6.19 11.59 14.69; Hf113 4.08 12.08 16.38; C114 6.93 10.45 16.13; C115 7.43 11.49 15.28; C116 7.26 12.73 15.98; C117 6.57 12.47 17.15; C118 6.35 11.05 17.24; H119 6.96 9.40 15.91; H120 8.11 11.36 14.44; H121 7.56 13.70 15.62; H122 6.30 13.20 17.91; H123 5.93 10.52 18.09; C124 2.78 9.41 15.68; N125 2.46 10.81 15.97; C126 1.18 10.92 16.67; H127 2.82 8.80 16.59; H128 2.01 8.95 15.03; H129 3.73 9.32 15.16; H130 0.95 11.96 16.87; H131 0.37 10.50 16.06; H132 1.19 10.38 17.62; C133 2.50 14.69 16.94; N134 3.56 14.01 16.20; C135 4.36 14.97 15.45; H136 1.80 15.18 16.26; H137 1.95 13.98 17.56; H138 2.92 15.46 17.60; H139 4.82 15.70 16.12; H140 5.16 14.47 14.90; H141 3.74 15.51 14.73; C142 4.05 13.05 19.35; N143 3.72 12.01 18.40; C144 3.47 10.77 19.11; H145 4.94 12.80 19.95; H146 4.24 14.00 18.85; H147 3.23 13.21 20.07; H148 3.28 9.95 18.42; H149 2.61 10.85 19.78; H150 4.34 10.48 19.74", "the path's end": "Si81 5.03 12.30 12.76; H102 2.05 11.32 14.93; O105 4.92 11.65 14.23; H109 7.75 11.66 14.43; Hf113 4.50 11.88 16.12; C114 8.68 11.51 16.39; C115 8.11 12.28 15.25; C116 7.06 13.13 15.89; C117 7.06 12.88 17.23; C118 8.07 11.87 17.53; H119 9.46 10.77 16.27; H120 8.88 12.92 14.79; H121 6.51 13.91 15.37; H122 6.46 13.40 17.97; H123 8.26 11.48 18.52; C124 2.57 9.51 15.72; N125 2.48 10.98 15.87; C126 1.48 11.34 16.88; H127 2.80 9.05 16.68; H128 1.62 9.11 15.34; H129 3.35 9.25 15.00; H130 1.33 12.41 16.88; H131 0.52 10.85 16.66; H132 1.81 11.01 17.88; C133 3.47 14.07 18.08; N134 3.86 13.68 16.74; C135 3.81 14.79 15.81; H136 2.45 14.47 18.10; H137 3.51 13.22 18.77; H138 4.13 14.85 18.48; H139 4.52 15.58 16.09; H140 4.06 14.47 14.79; H141 2.81 15.22 15.76; C142 4.74 10.30 18.84; N143 5.07 10.48 17.45; C144 5.90 9.40 16.94; H145 5.64 10.29 19.47; H146 4.09 11.10 19.20; H147 4.21 9.35 19.01; H148 6.22 9.62 15.91; H149 5.37 8.44 16.92; H150 6.82 9.29 17.53"}, "notes_on_the_results": {"doubts": ["The path's start lies 0.63 eV above the adsorbed complex. No path up to it was converged, so a higher saddle may lie there. Or a much easier way may start from that complex.", "The products apart lie below the path's end, so the surface or the molecule has rearranged, and the desorption energy is no plain binding energy.", "By the path's end, H102–N125 formed, and O98–H102 parted too. The equation doesn't show that, and the energies include it.", "By the surface after the step, O98–Hf113 formed, and Hf113–N125 parted too. The equation doesn't show that, and the energies include it.", "The path starts where Hf113–C114, Hf113–C115 and Hf113–C116 parted already. No path up to there was converged, so a higher saddle may come first."]}, "run_times": ["search for the step's paths with the learned potential PET-MAD and D3(BJ) (150 atoms): 7,640 s on 16 vCPUs (AMD EPYC).", "first guesses at the step's saddles with the learned potential PET-MAD and D3(BJ) (150 atoms): 829 s on 16 vCPUs (AMD EPYC).", "searches for saddles and their ends with a learned potential, and not DFT, 3 runs (150 atoms): 59 to 548 s each on one shared H100.", "turning groups about their bonds, with no energies: 2 s on 4 vCPUs (AMD EPYC).", "relaxations with a learned potential, and not DFT, 2 runs (139 to 150 atoms): 47 to 62 s each on one shared H100.", "checks of the proposed structures with the learned potential PET-MAD and D3(BJ), 2 runs (150 atoms): 97 to 745 s each on 8 vCPUs (AMD EPYC, Intel Xeon).", "r²SCAN+rVV10 relaxation in our DFT code, with the learned potential PET-MAD choosing the steps, 10 runs (112 to 150 atoms): 40 to 327 s each on 16 vCPUs (AMD EPYC, Intel Xeon).", "r²SCAN+rVV10 single point in our DFT code, with a search for lower electronic states, 13 runs (112 to 150 atoms): 43 to 240 s each on 16 vCPUs (AMD EPYC, Intel Xeon).", "r²SCAN+rVV10 relaxation of a molecule in our DFT code, with the learned potential PET-MAD choosing the steps (38 atoms): 103 s on 16 vCPUs (AMD EPYC).", "r²SCAN+rVV10 single point of a molecule in our DFT code, with a search for lower electronic states (38 atoms): 48 s on 16 vCPUs (AMD EPYC).", "r²SCAN+rVV10 search for saddles and their ends in our DFT code, with the learned potential PET-MAD choosing the steps, 3 runs (150 atoms): 2,128 to 3,091 s each on 16 vCPUs (AMD EPYC, Intel Xeon).", "search for the lowest product with the learned potential PET-MAD and D3(BJ) (150 atoms): 895 s on 16 vCPUs (AMD EPYC).", "r²SCAN+rVV10 relaxation of a molecule in our DFT code, with the learned potential PET-MAD choosing the steps, 2 runs (11 atoms): 43 to 46 s each on 8 vCPUs (AMD EPYC).", "r²SCAN+rVV10 single point of a molecule in our DFT code, with a search for lower electronic states, 2 runs (11 atoms): 71 to 89 s each on 8 vCPUs (AMD EPYC, Intel Xeon).", "rev-vdW-DF2 single point in our DFT code, with a search for lower electronic states, 2 runs (112 to 139 atoms): 34 to 53 s each on 16 vCPUs (AMD EPYC).", "RPBE single point in our DFT code, with a search for lower electronic states, 2 runs (112 to 139 atoms): 29 to 44 s each on 16 vCPUs (AMD EPYC).", "HSE06-D3(BJ) single point in our DFT code, with a search for lower electronic states, 2 runs (112 to 139 atoms): 15 to 18 s each on one H200.", "ωB97M-V single point in our DFT code, with a search for lower electronic states, 2 runs (112 to 139 atoms): 29 to 30 s each on one H200.", "rev-vdW-DF2 single point of a molecule in our DFT code, with a search for lower electronic states (38 atoms): 42 s on 16 vCPUs (AMD EPYC).", "RPBE single point of a molecule in our DFT code, with a search for lower electronic states (38 atoms): 29 s on 16 vCPUs (AMD EPYC).", "HSE06-D3(BJ) single point of a molecule in our DFT code, with a search for lower electronic states (38 atoms): 12 s on one H200.", "ωB97M-V single point of a molecule in our DFT code, with a search for lower electronic states (38 atoms): 45 s on one H200.", "rev-vdW-DF2 single point of a molecule in our DFT code, with a search for lower electronic states (11 atoms): 28 s on 8 vCPUs (AMD EPYC).", "RPBE single point of a molecule in our DFT code, with a search for lower electronic states (11 atoms): 15 s on 8 vCPUs (AMD EPYC).", "HSE06-D3(BJ) single point of a molecule in our DFT code, with a search for lower electronic states (11 atoms): 28 s on 8 vCPUs (AMD EPYC).", "ωB97M-V single point of a molecule in our DFT code, with a search for lower electronic states (11 atoms): 76 s on 8 vCPUs (AMD EPYC).", "rev-vdW-DF2 single points on 4 structures in our DFT code, with a search for lower electronic states (150 atoms): 224 s on 16 vCPUs (AMD EPYC).", "RPBE single points on 4 structures in our DFT code, with a search for lower electronic states (150 atoms): 168 s on 16 vCPUs (AMD EPYC).", "HSE06-D3(BJ) single points on 4 structures in our DFT code, with a search for lower electronic states (150 atoms): 56 s on one H200.", "ωB97M-V single points on 4 structures in our DFT code, with a search for lower electronic states (150 atoms): 155 s on one H100.", "r²SCAN+rVV10 force constants by finite differences in our DFT code, 6 runs (38 to 150 atoms): 555 to 1,993 s each on 16 vCPUs (Intel Xeon).", "r²SCAN+rVV10 force constants by finite differences in our DFT code (11 atoms): 264 s on 8 vCPUs (AMD EPYC)."]}